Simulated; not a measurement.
{"formula": "CoSn2", "space_group": "C2/m", "property": "plasma frequency and Fermi velocity", "method": {"name": "r²SCAN", "program": "The DFT code and BoltzTraP2 26.3.1", "known_error": "In our tests on 28 metals, its plasma frequencies missed the measured ones by 13% in the median and were mostly too high, most of all in the magnets Fe and FeSn, at 1.7 and 2.6 times the measured."}, "notes": ["BoltzTraP2 interpolated the bands from 1440 irreducible k-points. The sums over the Fermi surface are at 300 K, without spin–orbit coupling. The plasma frequency is Drude's, unscreened. All electrons are taken to have one mean free path λ, which isn't calculated. Correlations that make electrons heavier are left out.", "These are the figures of the magnetic order that is given, and can change much with that order.", "The remaining notes are on the crystal's structure and ground state.", "r²SCAN puts the magnetic metals Cr, Fe and Co too low in energy beside many of their compounds, so one that has been made can seem unstable, most of all where that element is among its competing phases. r²SCAN puts grey tin, the reference for Sn, about 0.1 eV per atom too far below white tin, the metal (against the real difference in Mehl et al., arXiv:2010.07168). So a metal's formation energy can be about 0.1 eV too high for each Sn atom, as our fit to measured intermetallics also finds, with a wide scatter. That changes its energy above the hull only where elemental Sn is a competing phase.", "r²SCAN can give a metal moments that are too large, or that the real one lacks, and can choose the wrong order."], "caution": "The crystal's structure or ground state is in some doubt; see the notes after the results.", "values": {"plasma_frequency_eV": 4.61, "rms_fermi_velocity_1e5_m_per_s": 6.31, "resistivity_times_mean_free_path_1e-16_ohm_m2": 17.4, "lowest_plasma_frequency_eV": 3.65, "highest_plasma_frequency_eV": 5.32, "resistivity_times_mean_free_path_along_best_axis_1e-16_ohm_m2": 11.7, "resistivity_times_mean_free_path_along_worst_axis_1e-16_ohm_m2": 28.8, "spin_polarisation_of_current_percent": 74}, "structure": {"cell": {"a": 9.346, "b": 3.946, "c": 7.422, "beta": 121.78}, "sites": [["Co", "4i", 0.1373, 0, 0.167], ["Sn", "4i", 0.1773, 0, 0.5764], ["Sn", "4i", 0.4054, 0, 0.1147]], "relaxed_in": "r²SCAN", "starting_structure": "a calculated one from the Alexandria database"}, "ground_state": {"method": "r²SCAN", "program": "dft", "energy_above_hull_meV_per_atom": 144, "magnetic_order": "ferromagnetic"}, "notes_on_the_results": {"notes": ["The plasma frequency is 5.32 eV along b, 4.70 at 8° from a and 3.65 at 8° from the normal to the ab plane, with a root mean square of 4.61.", "The resistivity times λ is 11.7 × 10⁻¹⁶ Ω m² along b, 19.0 at 11° from a and 28.8 at 11° from the normal to the ab plane, with a harmonic mean of 17.4.", "The mean plasma frequency is 4.29 eV for the majority spin and 1.67 eV for the minority spin, which add in squares. In these sums the two spins have 0.18 and 0.22 states per eV and atom, with root-mean-square velocities of 8.78 and 3.08 × 10⁵ m/s. With one relaxation time, the current's spin polarisation is 74%, in favour of the majority spin.", "The remaining notes are on the crystal's structure and ground state.", "Another structure of this formula, one built by analogy with a form of IrSn₂, in space group Fm-3m, lies 86 meV per atom below the crystal.", "Another structure of this formula, a measured one (COD 1524261) in space group I4/mcm, lies 30 meV per atom below the crystal."]}, "run_times": {"this_property": ["r²SCAN single point with band energies, 6 runs (6 atoms, 1,152 k-points, spin-polarised): from 24 s to 32 s (both of those: bands at 720 k-points) on 16 vCPUs (AMD EPYC), summing to 2.9 min.", "BoltzTraP2, band interpolation and Boltzmann transport, 3 runs (6 atoms, 9 bands): from 22 s (202 irreducible k-points) to 38 s (1,440 irreducible k-points) on 4 vCPUs (AMD EPYC), summing to 86 s.", "Together these used 51 vCPU-minutes."]}}